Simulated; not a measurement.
{"formula": "TaB2", "space_group": "P6/mmm", "property": "relaxed structure and ground state", "method": {"name": "B3LYP", "program": "dft", "in_general": "The crystal is relaxed with density functional theory in a plane-wave PAW code, using B3LYP, a hybrid functional that was fitted to molecules, with a fifth of exact exchange, with spin. DFT starts from a learned potential's guess (PET-MAD or PET-OMat) where that lies near the starting structure, and from the starting structure too where the guess goes far. A few collinear magnetic orders are tried wherever a moment survives, and the relaxation keeps the starting symmetry unless such an order lowers it. All this is at 0 K, for perfectly ordered crystals, without zero-point energy, spin–orbit coupling, a Hubbard U or long-range dispersion forces. Here r²SCAN relaxes each crystal first and searches its magnetic orders. B3LYP then relaxes it again on a coarser k-mesh, and its energy is corrected to the usual mesh by the change that r²SCAN shows between the two. In HSE06, where we tested it, that leaves an error of about 2 meV per atom in an insulator, and up to 20 in a metal. Where both functionals give a crystal no moments and a gap of over 0.15 eV, and r²SCAN shows that the coarser mesh displaces its structure, that is corrected in the same way."}, "notes": ["B3LYP began from r²SCAN's result, and ran on a coarser k-mesh. Its energy is corrected to the usual mesh by the change that r²SCAN shows between the two, which in a metal leaves it uncertain by 5 to 20 meV per atom."], "values": {"volume_Å3_per_atom": 9.28, "density_g_per_cm3": 12.08, "formation_energy_eV_per_atom": -0.556, "band_gap_eV": 0.0, "magnetic_order": "none"}, "structure": {"cell": {"a": 3.099, "c": 3.348}, "sites": [["Ta", "1a", 0, 0, 0], ["B", "2d", "1/3", "2/3", 0.5]], "relaxed_in": "B3LYP", "starting_structure": "a measured one from the Crystallography Open Database", "before_relaxation": {"space_group": "P6/mmm", "cell": {"a": 3.098, "c": 3.24}, "sites": [["Ta", "1a", 0, 0, 0], ["B", "2d", "1/3", "2/3", 0.5]]}}, "measured": ["Measured at an unlisted temperature: a = 3.098 Å and c = 3.240 Å (Rieger et al., Monatshefte für Chemie - Chemical Monthly, 1965; COD 1510838). The relaxed volume is 3.4% larger."], "notes_on_the_results": {"notes": ["Relaxed TaB₂: space group P6/mmm, 3 atoms in the primitive cell, 9.28 Å³ per atom, 12.08 g/cm³", "Neighbours: Ta has 12 B at 2.45 Å and 8 Ta (6 at 3.10 and 2 at 3.35 Å). B has 3 B at 1.79 Å and 6 Ta at 2.45 Å.", "Formation energy: −0.556 eV per atom, from bcc Ta (space group Im-3m) and α-rhombohedral B (space group R-3m).", "Magnetism: no moments. No lower state with moments came from a search in r²SCAN, or from a start with high spins in B3LYP.", "r²SCAN had relaxed the crystal to 9.11 Å³ per atom.", "Band gap (B3LYP): none, so it is a metal."]}, "run_times": {"this_calculation": ["r²SCAN single point, 6 runs (3 atoms): from 1 s (1,584 k-points, light settings) to 6 s (8,820 k-points) on 4 vCPUs, summing to 21 s.", "r²SCAN relaxation, 2 runs (3 atoms): 10 s (1,584 k-points, 4 steps) and 12 s (8,820 k-points, 5 steps) on 4 vCPUs (AMD EPYC).", "B3LYP single point, 3 runs (3 atoms, 10×10×10 k-mesh): from 33 s to 55 s (both of those: spin-polarised) on 16 vCPUs, summing to 2.1 min.", "B3LYP relaxation (3 atoms, 10×10×10 k-mesh, 5 steps): 41 s on 16 vCPUs (Intel Xeon).", "Together these used 47 vCPU-minutes."]}}